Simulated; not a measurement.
{"formula": "Cu2MoSe4", "space_group": "I-42m", "property": "Raman spectrum", "method": {"name": "harmonic modes at Γ, from force constants by displacements in r²SCAN+rVV10, and Born charges and Raman tensors by perturbation theory in r²SCAN, with Placzek's formula for a powder's areas at 532 nm and 300 K, off resonance", "program": "The DFT code, with our own scripts for the modes, their symmetries and their areas", "known_error": "In our tests on 40 insulators, half of 110 measured Raman lines were met within 1.4%, and nine in ten within 7%; the line of largest area was the one that is measured strongest in 8 of 10 crystals (whose spectra we took from memory), and no efficiency was set against a measured one."}, "notes": ["Strongest means of largest area. Widths aren't calculated, and a narrow line may stand taller.", "Only a few kinds of bond are examined in naming a mode's motion, so it may also stretch others.", "Copper's filled 3d levels lie too high in r²SCAN, which often makes the gap far too narrow, so the electrons' response may be several times too large.", "Stability away from Γ wasn't calculated.", "The remaining notes are on the crystal's structure and ground state.", "r²SCAN+rVV10 puts Cu's and Ag's filled d levels too high, so such a compound's gap is typically 0.6 to 1.1 eV too narrow, and can close."], "caution": "Some of these results are doubtful; see the notes after them.", "structure": {"cell": {"a": 5.502, "c": 10.731}, "sites": [["Cu", "4c", 0, 0.5, 0], ["Mo", "2a", 0, 0, 0], ["Se", "8i", 0.2442, 0.2442, 0.1309]], "relaxed_in": "r²SCAN+rVV10", "starting_structure": "a calculated one, made by putting other elements into a structure from the Materials Project or the Crystallography Open Database and relaxing it with the learned potential PET-OMat"}, "values": {"lines_allowed_by_symmetry": 11, "strongest_line_cm-1": 262, "strongest_line_percent_of_area": 51, "strongest_line_efficiency_1e-9_per_cm_per_sr": 10000, "total_efficiency_1e-9_per_cm_per_sr": 20000, "lines": [{"frequency_cm-1": 78, "symmetry": "E", "area_percent_of_strongest": 2, "kinetic_energy_and_motion": "Se 69%, Cu 30%"}, {"frequency_cm-1": 95, "symmetry": "B2", "area_percent_of_strongest": 31, "kinetic_energy_and_motion": "Se 70%, Mo 25%"}, {"frequency_cm-1": 139, "symmetry": "A1", "area_percent_of_strongest": 17, "kinetic_energy_and_motion": "Se 100%"}, {"frequency_cm-1": 160, "symmetry": "E", "area_percent_of_strongest": 25, "kinetic_energy_and_motion": "Se 66%, Cu 22%"}, {"frequency_cm-1": 168, "symmetry": "E", "area_percent_of_strongest": 2, "kinetic_energy_and_motion": "Cu 60%, Se 30%; stretches Cu–Se"}, {"frequency_cm-1": 182, "symmetry": "B1", "area_percent_of_strongest": 13, "kinetic_energy_and_motion": "Se 100%; stretches Cu–Se"}, {"frequency_cm-1": 183, "symmetry": "B2", "area_percent_of_strongest": "<1", "kinetic_energy_and_motion": "Cu 68%, Se 24%; stretches Cu–Se"}, {"frequency_cm-1": 205, "symmetry": "E", "area_percent_of_strongest": 5, "kinetic_energy_and_motion": "Cu 60%, Se 40%; stretches Cu–Se"}, {"frequency_cm-1": 262, "symmetry": "A1", "area_percent_of_strongest": 100, "kinetic_energy_and_motion": "Se 100%; stretches Mo–Se"}, {"frequency_cm-1": 333, "symmetry": "B2", "area_percent_of_strongest": "<1", "kinetic_energy_and_motion": "Mo 50%, Se 47%; stretches Mo–Se"}, {"frequency_cm-1": 337, "symmetry": "E", "area_percent_of_strongest": "<1", "kinetic_energy_and_motion": "Mo 58%, Se 36%; stretches Mo–Se"}], "optical_modes_by_where_symmetry_allows_them": {"Raman": "2A1 + B1", "Raman and infrared": "3B2 + 5E", "neither Raman nor infrared": "2A2"}, "mean_electronic_permittivity": 8.22}, "ground_state": {"method": "r²SCAN+rVV10", "program": "dft", "energy_above_hull_meV_per_atom": 37, "magnetic_order": "none"}, "notes_on_the_results": {"notes": ["In the vibration at 262 cm⁻¹, with the largest move of an atom taken as 0.1 Å, the first-order changes of length include +0.10 Å for Mo–Se (2.36 Å long) and +0.04 Å for Cu–Se (2.40 Å long).", "With a least direct gap of only 1.25 eV in r²SCAN+rVV10, the Raman strengths are rough, and in our test a gap of 1.2 eV gave ZnO the wrong strongest line. They grow fast as a gap narrows, so any error in the gap shows in them, and a laser of 2.33 eV that is near the real gap, or above it, gives other strengths, by resonance.", "Polar modes are given at their transverse frequencies, with only the Raman area that is scattered within about 15 cm⁻¹ of those. Their longitudinal and oblique waves scatter at other frequencies, up to 343 cm⁻¹, and are left out of the lines, the total and the shares."]}, "run_times": {"this_property": ["r²SCAN+rVV10 finite-difference Γ-point phonons with their ground state (7 atoms, 147 k-points): 94 s on 16 vCPUs (Intel Xeon).", "r²SCAN DFPT permittivity and Born charges with their ground state (7 atoms, 147 k-points, further k-points of its own for the field's response): 13 s on 16 vCPUs (AMD EPYC).", "r²SCAN DFPT Raman tensors and χ⁽²⁾ with their ground state (7 atoms, 4×4×4 k-mesh, 7×7×7 k-mesh for the density and further k-points of its own for the field's response): 62 s on 16 vCPUs (AMD EPYC).", "Together these used 45 vCPU-minutes."]}}